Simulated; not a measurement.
{"material": "amorphous SiO₂/largely crystalline HfO₂ with an oxide layer of 75% Ce and 25% Ga", "family": "dipole layers between amorphous silica and largely crystalline hafnia", "design": {"dopant": "Ce", "codopant": "Ga", "share": 25}, "added_cations_1e14_per_cm2": {"Ce": 5.44, "Ga": 1.81}, "method": "Learned potentials made this structure. NEP89 quenched the two films, and PET-MAD relaxed them, and then, with every mass set to 25 u, melted the middle of the stack at 5000 K, held it at 3200 K for 4.5 ps, cooled it to 1400 K in 9 ps and then to 100 K, and relaxed it. r²SCAN at 500 eV (PAW, Γ point, dipole correction) then relaxed it for up to 12 steps, towards 0.12 eV/Å. Atoms tagged 0 stayed where the potentials put them, and those tagged 2 moved as one body. The undoped stacks' and crystalline oxides' values were calculated beforehand in the DFT code, with the same PAW files. A threshold shift is the vacuum step of a blank, which is the same stack with a layer of HfO₂, less this stack's.", "check_against_measurements": "This method missed its check: for six elements, differences between mean shifts were 0.32 V off, where 0.25 was allowed and predicting no change gives 0.44. That supports a large change's direction, and not its size. The other quantities are unchecked. No measured shift was compared for Ce. No measured shift was compared for Ga.", "limits": "There is no silicon channel, gate metal or fixed charge, and the layer was put at the interface by hand. The potentials have no explicit long-range electrostatics. PET-MAD's energies favour large dipoles more than r²SCAN's do, so it probably exaggerates differences between layers. The slab's free faces can set its gap. The melt's height is fixed by an assumed volume for each oxide, which the added thickness mostly repeats.", "note": "This is one small glass. Its step scatters from glass to glass by 0.6 to 1.2 V, depending on the layer, so only the mean of many is a prediction. A state's shares are as the DFT code divides it among the atoms, and another division would give other shares.", "zero_of_the_shifts": "The blank only adds HfO₂ to HfO₂, which should shift nothing, yet its vacuum step lies 0.26 ± 0.05 V from that of the stack with no layer, for an unknown cause. So the zero of these shifts is unsure by about that much, and those from the blank were mostly more negative than the measured ones.", "threshold_shift_of_all_cells_V": {"mean": -0.463, "standard_error": 0.065, "cells": 123, "mean_from_the_stack_with_no_layer": -0.201}, "r2SCAN": {"vacuum_step_hafnia_less_silica_eV": -0.56, "slab_gap_eV": 0.931, "highest_filled_state_shares": {"Si": 0.0, "O": 0.95, "Hf": 0.05, "Ga": 0.0, "Ce": 0.0}, "lowest_empty_state_shares": {"Si": 0.0, "O": 0.03, "Hf": 0.0, "Ga": 0.0, "Ce": 0.97}, "threshold_shift_V": -1.067, "largest_force_left_eV_per_angstrom": 0.097, "dopants": {"Ce": {"effective_coordination_number": 4.74, "oxygen_bond_angstrom": 2.196, "share_of_its_oxygens_on_Si": 0.48, "share_of_its_oxygens_on_Hf": 0.39}, "Ga": {"effective_coordination_number": 3.95, "oxygen_bond_angstrom": 1.836, "share_of_its_oxygens_on_Si": 0.25, "share_of_its_oxygens_on_Hf": 0.5}}, "Si_O_Si_bridges": 41, "oxygens_on_one_Si": 14, "O_O_bonds": 0}, "structure_from_the_learned_potentials": {"cell_angstrom": [10.5, 10.5, 29.0], "elements": "Si Si O O Si O O Si O Si Si Si O O O O Si Si O O O O Si O O O O O Si O Si O O O O O Si O Si O Si O O O O O O O O O Si O Si Si Si Si O Si O O O O O Si Si O O O O O O Si O O O O O O Hf O O O O O Hf O O Hf O Hf O O Hf O O O Hf Hf O Hf Hf O O Hf O O O O Hf Hf O Hf Hf Hf O O O O Hf O O O O O O O Hf O Hf Hf O O Hf O O O O Hf Hf Hf O Hf O O O O Ga O O O O Ce O Ce Ce Ce O O Ce Ce O O O O O Ga O", "tags": "10011110111001011101001010100101101010011100011111101000111000010011101011221221211222222111112112122221121222212121111222111111212221212121112211111111111111111111111", "positions_angstrom": [[5.61, 2.329, 13.256], [10.06, 7.42, 6.161], [2.42, 7.739, 7.3], [3.615, 8.183, 9.693], [7.649, 3.961, 15.076], [0.652, 3.494, 9.304], [6.571, 4.822, 10.392], [6.4, 3.985, 6.708], [5.594, 9.744, 10.25], [2.217, 10.382, 11.906], [8.899, 9.868, 16.718], [7.18, 6.887, 5.855], [9.618, 8.591, 7.213], [3.656, 9.674, 11.958], [2.889, 2.609, 8.224], [0.437, 9.476, 9.436], [10.238, 3.532, 10.648], [7.844, 4.564, 9.437], [6.654, 5.325, 5.765], [10.28, 5.028, 11.372], [2.307, 5.9, 5.504], [6.117, 7.909, 5.124], [5.233, 4.202, 11.042], [0.992, 3.598, 6.698], [4.137, 4.176, 9.865], [8.722, 7.001, 5.295], [0.821, 6.991, 10.053], [6.251, 1.048, 8.271], [8.091, 9.01, 7.578], [6.24, 0.837, 13.396], [3.432, 8.661, 8.15], [2.089, 0.662, 10.466], [9.464, 7.831, 11.247], [0.709, 1.144, 8.145], [4.127, 2.445, 13.95], [4.889, 4.062, 7.277], [9.884, 6.35, 10.542], [2.571, 5.163, 7.978], [4.986, 8.916, 5.749], [1.091, 9.183, 11.924], [1.528, 0.106, 9.049], [7.258, 8.851, 13.792], [0.806, 8.001, 5.257], [0.138, 6.085, 6.922], [6.625, 2.439, 6.126], [7.56, 0.853, 10.776], [8.717, 3.364, 10.094], [7.529, 0.257, 16.489], [0.299, 2.578, 11.789], [8.757, 5.924, 9.474], [4.624, 6.502, 13.028], [2.778, 10.134, 8.142], [0.412, 8.45, 10.666], [1.266, 2.675, 8.033], [3.678, 4.028, 8.344], [6.469, 0.862, 6.647], [1.034, 2.705, 14.939], [4.515, 8.77, 10.936], [5.324, 6.253, 18.162], [7.447, 4.266, 7.907], [7.717, 10.283, 6.59], [4.834, 8.659, 7.356], [3.55, 8.438, 5.063], [6.774, 0.142, 9.579], [1.484, 5.181, 6.752], [7.299, 7.582, 7.34], [8.674, 2.894, 15.619], [7.849, 9.515, 9.064], [5.444, 2.724, 11.67], [5.354, 0.035, 5.722], [5.062, 7.567, 11.85], [2.321, 7.546, 5.685], [5.636, 6.555, 14.294], [6.83, 4.679, 16.3], [3.656, 4.425, 23.886], [6.101, 7.919, 23.934], [7.758, 2.776, 18.285], [6.421, 6.167, 22.122], [7.538, 0.919, 22.402], [7.917, 6.235, 18.236], [3.7, 6.164, 21.926], [7.812, 0.885, 20.096], [5.155, 7.898, 20.094], [8.955, 9.667, 21.925], [7.538, 4.418, 22.408], [8.909, 7.92, 23.883], [3.655, 0.92, 23.877], [2.29, 7.916, 22.404], [6.096, 0.915, 23.927], [1.236, 4.472, 18.741], [5.095, 1.118, 19.858], [10.32, 4.43, 20.162], [9.445, 9.65, 19.906], [6.38, 8.044, 16.477], [8.903, 0.921, 23.878], [0.619, 9.652, 18.577], [1.422, 7.789, 18.609], [10.203, 6.167, 23.511], [10.08, 0.512, 16.694], [2.29, 4.418, 22.408], [4.954, 9.665, 23.505], [6.42, 2.669, 22.12], [1.175, 9.668, 22.124], [6.61, 4.554, 18.413], [0.101, 2.809, 18.252], [6.1, 4.414, 23.937], [8.432, 5.218, 14.35], [8.948, 2.672, 21.926], [4.952, 6.166, 23.513], [2.286, 0.919, 22.406], [3.699, 2.675, 21.927], [9.218, 6.189, 19.812], [7.541, 7.917, 22.407], [3.979, 2.791, 19.82], [1.17, 6.167, 22.117], [10.321, 1.012, 20.035], [3.262, 4.578, 15.852], [7.851, 7.919, 20.289], [9.114, 2.675, 19.782], [8.907, 4.425, 23.883], [3.702, 9.665, 21.921], [1.169, 2.668, 22.116], [2.571, 0.916, 20.118], [5.835, 9.736, 18.527], [2.55, 4.437, 20.313], [10.398, 7.842, 20.114], [1.227, 1.098, 18.493], [0.169, 6.129, 18.271], [10.202, 9.667, 23.513], [4.021, 6.199, 19.824], [0.851, 7.915, 23.933], [0.846, 0.919, 23.935], [4.952, 2.668, 23.512], [5.133, 4.472, 20.008], [0.85, 4.415, 23.934], [7.793, 4.478, 20.209], [3.659, 7.918, 23.876], [4.186, 9.716, 19.824], [10.2, 2.668, 23.51], [6.623, 7.886, 18.601], [2.269, 0.792, 16.681], [6.458, 1.176, 18.252], [6.426, 9.666, 22.114], [8.949, 6.169, 21.925], [2.609, 2.86, 18.284], [2.036, 0.87, 13.121], [2.647, 9.54, 16.462], [8.498, 9.227, 18.186], [9.395, 0.738, 13.811], [2.589, 7.819, 20.3], [3.948, 8.995, 15.299], [1.933, 2.976, 13.192], [3.194, 6.629, 13.77], [7.748, 6.972, 15.239], [3.693, 2.575, 16.266], [5.854, 9.905, 15.193], [9.145, 8.6, 15.766], [2.704, 6.046, 18.278], [3.704, 6.652, 15.923], [8.229, 10.279, 12.551], [5.114, 0.979, 16.513], [3.176, 9.178, 18.23], [1.839, 7.869, 16.492], [4.614, 5.066, 12.248], [5.226, 2.939, 18.045], [9.968, 1.726, 15.286], [6.596, 3.367, 13.985]]}, "structure_after_r2SCAN": {"cell_angstrom": [10.5, 10.5, 29.0], "elements": "Si Si O O Si O O Si O Si Si Si O O O O Si Si O O O O Si O O O O O Si O Si O O O O O Si O Si O Si O O O O O O O O O Si O Si Si Si Si O Si O O O O O Si Si O O O O O O Si O O O O O O Hf O O O O O Hf O O Hf O Hf O O Hf O O O Hf Hf O Hf Hf O O Hf O O O O Hf Hf O Hf Hf Hf O O O O Hf O O O O O O O Hf O Hf Hf O O Hf O O O O Hf Hf Hf O Hf O O O O Ga O O O O Ce O Ce Ce Ce O O Ce Ce O O O O O Ga O", "tags": "10011110111001011101001010100101101010011100011111101000111000010011101011221221211222222111112112122221121222212121111222111111212221212121112211111111111111111111111", "positions_angstrom": [[5.598, 2.416, 13.216], [10.06, 7.42, 6.161], [2.42, 7.739, 7.3], [3.6, 8.194, 9.694], [7.624, 4.135, 14.973], [0.639, 3.505, 9.289], [6.558, 4.887, 10.366], [6.4, 3.985, 6.708], [5.602, 9.748, 10.211], [2.236, 10.381, 11.9], [8.818, 10.054, 16.618], [7.18, 6.887, 5.855], [9.618, 8.591, 7.213], [3.693, 9.711, 11.939], [2.889, 2.609, 8.224], [0.44, 9.478, 9.445], [10.211, 3.538, 10.62], [7.836, 4.593, 9.43], [6.654, 5.325, 5.765], [10.278, 5.023, 11.355], [2.307, 5.9, 5.504], [6.117, 7.909, 5.124], [5.226, 4.27, 11.027], [0.992, 3.598, 6.698], [4.114, 4.212, 9.865], [8.722, 7.001, 5.295], [0.84, 6.982, 10.041], [6.251, 1.048, 8.271], [8.091, 9.01, 7.578], [6.239, 0.936, 13.362], [3.432, 8.661, 8.15], [2.09, 0.671, 10.466], [9.485, 7.828, 11.231], [0.709, 1.144, 8.145], [4.105, 2.52, 13.889], [4.889, 4.062, 7.277], [9.896, 6.353, 10.526], [2.571, 5.163, 7.978], [4.986, 8.916, 5.749], [1.141, 9.16, 11.915], [1.528, 0.106, 9.051], [7.144, 8.939, 13.736], [0.806, 8.001, 5.257], [0.138, 6.085, 6.922], [6.625, 2.439, 6.126], [7.551, 0.882, 10.759], [8.688, 3.381, 10.088], [7.451, 0.45, 16.4], [0.287, 2.563, 11.736], [8.772, 5.934, 9.451], [4.59, 6.574, 12.998], [2.778, 10.134, 8.142], [0.437, 8.439, 10.665], [1.266, 2.675, 8.033], [3.678, 4.028, 8.344], [6.469, 0.862, 6.647], [1.032, 2.815, 14.828], [4.526, 8.789, 10.911], [5.258, 6.448, 18.064], [7.447, 4.266, 7.907], [7.717, 10.283, 6.59], [4.834, 8.659, 7.356], [3.55, 8.438, 5.063], [6.785, 0.15, 9.57], [1.484, 5.181, 6.752], [7.299, 7.582, 7.34], [8.704, 3.113, 15.493], [7.862, 9.521, 9.062], [5.434, 2.784, 11.628], [5.354, 0.035, 5.722], [5.098, 7.586, 11.8], [2.321, 7.546, 5.685], [5.529, 6.664, 14.306], [6.817, 4.84, 16.205], [3.584, 4.631, 23.783], [6.03, 8.125, 23.831], [7.684, 2.975, 18.195], [6.349, 6.373, 22.019], [7.466, 1.126, 22.299], [7.845, 6.444, 18.118], [3.629, 6.37, 21.823], [7.747, 1.07, 19.967], [5.083, 8.094, 20.008], [8.883, 9.873, 21.822], [7.467, 4.624, 22.305], [8.837, 8.126, 23.78], [3.583, 1.126, 23.774], [2.218, 8.123, 22.301], [6.025, 1.121, 23.824], [1.151, 4.675, 18.647], [5.024, 1.326, 19.759], [10.254, 4.636, 20.069], [9.376, 9.856, 19.812], [6.325, 8.257, 16.41], [8.831, 1.128, 23.775], [0.562, 9.861, 18.504], [1.329, 7.992, 18.527], [10.131, 6.373, 23.408], [10.005, 0.691, 16.627], [2.218, 4.625, 22.305], [4.883, 9.871, 23.402], [6.348, 2.876, 22.017], [1.103, 9.874, 22.021], [6.544, 4.756, 18.33], [0.021, 3.018, 18.147], [6.028, 4.62, 23.834], [8.346, 5.405, 14.214], [8.877, 2.879, 21.823], [4.88, 6.372, 23.41], [2.215, 1.125, 22.303], [3.628, 2.881, 21.824], [9.143, 6.398, 19.714], [7.47, 8.123, 22.304], [3.908, 3.0, 19.733], [1.099, 6.373, 22.014], [10.254, 1.228, 19.946], [3.14, 4.735, 15.705], [7.788, 8.123, 20.185], [9.049, 2.885, 19.681], [8.835, 4.631, 23.78], [3.631, 9.871, 21.818], [1.098, 2.874, 22.013], [2.51, 1.107, 20.008], [5.761, 9.933, 18.438], [2.483, 4.651, 20.199], [10.33, 8.044, 20.02], [1.151, 1.306, 18.421], [0.081, 6.328, 18.172], [10.13, 9.873, 23.41], [3.944, 6.402, 19.72], [0.78, 8.121, 23.83], [0.774, 1.125, 23.832], [4.88, 2.874, 23.409], [5.067, 4.672, 19.91], [0.778, 4.621, 23.831], [7.727, 4.694, 20.096], [3.587, 8.124, 23.773], [4.107, 9.908, 19.726], [10.129, 2.874, 23.407], [6.542, 8.089, 18.532], [2.188, 0.985, 16.602], [6.392, 1.371, 18.183], [6.354, 9.872, 22.011], [8.877, 6.376, 21.822], [2.532, 3.056, 18.191], [2.046, 0.885, 13.106], [2.529, 9.729, 16.374], [8.446, 9.398, 18.079], [9.396, 0.864, 13.76], [2.523, 8.022, 20.189], [3.817, 9.149, 15.21], [1.936, 2.994, 13.08], [3.119, 6.759, 13.634], [7.675, 7.099, 15.251], [3.632, 2.748, 16.224], [5.745, 10.041, 15.166], [9.058, 8.82, 15.621], [2.626, 6.25, 18.147], [3.511, 6.82, 15.826], [8.187, 10.337, 12.576], [5.03, 1.149, 16.444], [3.124, 9.329, 18.108], [1.677, 8.08, 16.392], [4.609, 5.122, 12.239], [5.148, 3.148, 17.934], [9.94, 1.878, 15.214], [6.558, 3.481, 13.93]]}, "run_times": ["melt and quench of 2 cells with the learned potential PET-MAD, 64 runs (167 atoms): 2,063 to 5,001 s each on 4 vCPUs (AMD EPYC, Intel Xeon).", "r²SCAN relaxation, 128 runs (167 atoms): 434 to 13,799 s each on 16 vCPUs (AMD EPYC, Intel Xeon).", "HSE06 single point, 4 runs (167 atoms): 563 to 1,136 s each on 16 vCPUs (AMD EPYC, Intel Xeon)."]}